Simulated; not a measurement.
{"formula": "C31H24N9O", "space_group": "P1", "property": "band gap", "method": {"name": "HSE06, without phonons or spin–orbit coupling", "program": "dft", "known_error": ""}, "notes": ["Whether the gap is direct is judged in the zone of the magnetic cell, which is twice as large as the crystal's primitive cell and folds its bands.", "The remaining notes are on the crystal's structure and ground state.", "r²SCAN+rVV10 can choose the wrong magnetic order, or give one to a crystal that really has none."], "values": {"band_gap_eV": 0.57, "gap_type": "direct", "least_direct_gap_eV": 0.57}, "structure": {"cell": {"a": 6.798, "b": 7.728, "c": 13.822, "alpha": 105.45, "beta": 93.53, "gamma": 106.68}, "sites": [["C", "1a", 0, 0, 0], ["C", "1a", 0.003, 0.8169, 0.0015], ["C", "1a", 0.0645, 0.1494, 0.086], ["C", "1a", 0.0777, 0.7948, 0.0948], ["C", "1a", 0.1389, 0.1272, 0.1791], ["C", "1a", 0.1447, 0.9448, 0.1802], ["C", "1a", 0.1811, 0.4574, 0.2705], ["C", "1a", 0.2005, 0.2801, 0.2687], ["C", "1a", 0.2367, 0.595, 0.6331], ["C", "1a", 0.2846, 0.2627, 0.36], ["C", "1a", 0.2967, 0.3866, 0.7247], ["C", "1a", 0.2966, 0.5693, 0.7262], ["C", "1a", 0.3593, 0.7211, 0.817], ["C", "1a", 0.3586, 0.9051, 0.8171], ["C", "1a", 0.4246, 0.0533, 0.9035], ["C", "1a", 0.4298, 0.6957, 0.9097], ["C", "1a", 0.4966, 0.844, 0.9964], ["C", "1a", 0.4969, 0.0285, 0.9965], ["C", "1a", 0.565, 0.1821, 0.0859], ["C", "1a", 0.5697, 0.3653, 0.085], ["C", "1a", 0.6354, 0.1602, 0.1786], ["C", "1a", 0.6254, 0.8842, 0.4148], ["C", "1a", 0.6977, 0.9905, 0.6036], ["C", "1a", 0.6637, 0.7571, 0.3185], ["C", "1a", 0.7321, 0.6888, 0.5063], ["C", "1a", 0.728, 0.1982, 0.6196], ["C", "1a", 0.766, 0.5708, 0.4067], ["C", "1a", 0.8652, 0.6812, 0.8194], ["C", "1a", 0.9313, 0.4785, 0.9119], ["C", "1a", 0.9359, 0.6626, 0.913], ["C", "1a", 0.985, 0.9887, 0.5042], ["H", "1a", 0, 0.1277, 0.4962], ["H", "1a", 0.0387, 0.908, 0.4405], ["H", "1a", 0.0758, 1.002, 0.5749], ["H", "1a", 0.0607, 0.2872, 0.0831], ["H", "1a", 0.0807, 0.6569, 0.0977], ["H", "1a", 0.2017, 0.9244, 0.2499], ["H", "1a", 0.3032, 0.9286, 0.748], ["H", "1a", 0.4309, 0.5569, 0.912], ["H", "1a", 0.4217, 0.1917, 0.9016], ["H", "1a", 0.4657, 0.8282, 0.4277], ["H", "1a", 0.5344, 0.9121, 0.5995], ["H", "1a", 0.5508, 0.8203, 0.0656], ["H", "1a", 0.5728, 0.6336, 0.5197], ["H", "1a", 0.5529, 0.7488, 0.2557], ["H", "1a", 0.6378, 0.2242, 0.5601], ["H", "1a", 0.6713, 0.2494, 0.6903], ["H", "1a", 0.6547, 1.0274, 0.4099], ["H", "1a", 0.7298, 0.4249, 0.4084], ["H", "1a", 0.7872, 0.9682, 0.6648], ["H", "1a", 0.8388, 0.693, 0.5695], ["H", "1a", 0.82, 0.8139, 0.3007], ["H", "1a", 0.8907, 0.2813, 0.628], ["H", "1a", 0.927, 0.6173, 0.3936], ["H", "1a", 0.9454, 0.0212, 0.9301], ["O", "1a", 0.6301, 0.5704, 0.3241], ["N", "1a", 0.1603, 0.6014, 0.2708], ["N", "1a", 0.1912, 0.6195, 0.5565], ["N", "1a", 0.2961, 0.2363, 0.7249], ["N", "1a", 0.3537, 0.2451, 0.4343], ["N", "1a", 0.5715, 0.5134, 0.0804], ["N", "1a", 0.6926, 0.1382, 0.254], ["N", "1a", 0.7626, 0.8906, 0.5066], ["N", "1a", 0.8073, 0.6942, 0.7417], ["N", "1a", 0.926, 0.326, 0.9096]], "relaxed_in": "r²SCAN+rVV10", "starting_structure": "a measured one from the Crystallography Open Database"}, "ground_state": {"method": "r²SCAN+rVV10", "program": "dft", "energy_above_hull_meV_per_atom": 322, "band_gap_eV": 0.29, "magnetic_order": "antiferromagnetic"}, "notes_on_the_results": {"notes": ["The remaining notes are on the crystal's structure and ground state.", "Each spin is spread over several atoms or lies between them. The spin density's absolute value adds up to 1.44 μB per formula unit, and the moments within atomic spheres, without their signs, to 0.48. The state that counts as parallel spins has a net moment of 1.00 μB per formula unit, though part of that state's own spin density is opposed, so that its absolute value adds up to 1.52.", "Another opposed order of its spins, which wasn't relaxed, may lie as low, and would have somewhat different moments and bands."]}, "run_times": {"this_property": ["HSE06 single point with band energies, 2 runs (130 atoms, 4 k-points, spin-polarised): 5.2 min (bands at 6 k-points) and 13 min (bands at 7 k-points) on 32 vCPUs (Intel Xeon)."]}}